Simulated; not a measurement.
{"formula": "Tl4NpF10", "space_group": "C2/m", "property": "band gap", "method": {"name": "HSE06, without phonons or spin–orbit coupling", "program": "dft", "known_error": "We have no test on such magnets, and in our tests on four magnetic dioxides of actinides HSE06 missed the measured gap by 0.3 eV on average."}, "notes": ["Whether the gap is direct is judged in the zone of the magnetic cell, which is twice as large as the crystal's primitive cell and folds its bands.", "Spin–orbit coupling, which is left out, may narrow or close this gap.", "In our tests on 202 insulators with thallium, it took 0.15 eV off the gap in the median, and up to 1.0.", "HSE06 with spin–orbit coupling isn't set up here for magnets.", "The remaining notes are on the crystal's structure and ground state.", "A partly filled 5f shell has several states in r²SCAN, and a calculation can end in one that is up to 0.1 eV per atom above the lowest, with another gap and another ranking of the magnetic orders. An order of the 5f electrons can distort a crystal far more here than it really does: in our tests it strained a cubic one by 3.5%.", "The ground state's moments on neptunium are the spins alone, without the orbital moments that spin–orbit coupling brings. The real moments on neptunium, and their order, may be quite different, or they may vanish.", "r²SCAN can give a metal moments that are too large, or that the real one lacks, and can choose the wrong order."], "caution": "The crystal's structure or ground state is in some doubt; see the notes after the results.", "structure": {"cell": {"a": 12.828, "b": 6.032, "c": 9.067, "beta": 131.14}, "sites": [["Tl", "4i", 0.1992, 0, 0.6012], ["Tl", "4i", 0.3986, 0, 0.2104], ["Np", "2a", 0, 0, 0], ["F", "4h", 0, 0.2855, 0.5], ["F", "8j", 0.071, 0.2217, 0.2432], ["F", "8j", 0.1807, 0.2115, 0.0801]], "relaxed_in": "r²SCAN", "starting_structure": "a calculated one from the Alexandria database"}, "values": {"band_gap_eV": 0.78, "gap_type": "direct", "least_direct_gap_eV": 0.78, "band_gap_with_spin_orbit_eV": null}, "ground_state": {"method": "r²SCAN", "program": "dft", "energy_above_hull_meV_per_atom": 105, "band_gap_eV": 0.0, "band_gap_with_spin_orbit_eV": 0.0, "magnetic_order": "antiferromagnetic"}, "notes_on_the_results": {"notes": ["The structure was relaxed as a metal's, since r²SCAN leaves it no gap.", "The remaining notes are on the crystal's structure and ground state.", "The crystal's relaxation began in space group I4/m with 15 atoms in the primitive cell, and didn't keep that symmetry.", "Against the structure on which the magnetic orders were first compared, the lowest one's relaxation strains the crystal by up to 4.8% and shifts atoms by up to 0.21 Å.", "The ground state's Fermi level lies about 0.7 eV below a gap of about 0.7 eV, with 4 holes between them for every 30 atoms. r²SCAN puts the filled 5f levels of neptunium too high and the empty ones too low, which can close a gap. Such salts are usually insulators, so the real crystal may well have a gap.", "Spin–orbit coupling takes the ground state's density of states at the Fermi level from 0.10 to 0.17 per eV per atom."]}, "run_times": {"this_property": ["HSE06 single point with band energies, 3 runs (30 atoms, 30 k-points, spin-polarised): from 24 min to 46 min (both of those: bands at 6 k-points) on 32 vCPUs (Intel Xeon), summing to 99 min.", "PBEsol+U single point, 2 runs (30 atoms, 9 k-points, spin-polarised): 47 s to 2.2 min each on 4 vCPUs (Intel Xeon).", "PBEsol+U search for the lowest filling of the orbitals (30 atoms, 9 k-points, spin-polarised, light settings): 6.0 min on 4 vCPUs (Intel Xeon).", "Together these used 53 vCPU-hours."]}}